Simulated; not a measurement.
{"formula": "SrCeAlS4", "space_group": "P2_1/m", "property": "effective masses", "method": {"name": "r²SCAN without spin–orbit coupling or phonons, as the bare bands' conductivity masses, averaged over each edge's carriers at 300 K", "program": "The DFT code and BoltzTraP2 26.3.1"}, "notes": ["A carrier's mass is the harmonic mean over directions.", "The distance to the next band is the least at one k-point, among the states within 0.1 eV of the edge.", "The masses are averaged over magnetic domains.", "The moments are held in their order, which a real crystal may have lost at 300 K. Another order, even of nearly the same energy, can halve or double a heavy mass.", "Values are capped at 50 mₑ. A heavier mass is only rough, and the interpolation's noise can make it far too light.", "The remaining notes are on the crystal's structure and ground state.", "r²SCAN leaves the 4f electron of trivalent Ce at the Fermi level, which can make an insulator a metal. A partly filled 4f shell has several states in r²SCAN, and a calculation can end in one that is up to 0.1 eV per atom above the lowest.", "r²SCAN can choose the wrong magnetic order, or give one to a crystal that really has none."], "caution": "Some of these results are doubtful; see the notes after them.", "structure": {"cell": {"a": 6.645, "b": 6.638, "c": 8.146, "beta": 107.46}, "sites": [["Sr", "2e", 0.2394, 0.25, 0.4351], ["Ce", "2e", 0.2756, 0.25, 0.9458], ["Al", "2e", 0.7334, 0.25, 0.809], ["S", "2e", 0.9261, 0.25, 0.0849], ["S", "2e", 0.9329, 0.25, 0.6342], ["S", "4f", 0.4974, 0.0038, 0.243]], "relaxed_in": "r²SCAN", "starting_structure": "a calculated one from the Alexandria database"}, "values": {"electron_mass_mₑ": "over 50", "electron_masses_by_direction_mₑ": {"at 20° from a": "over 50", "along b": "over 50", "at 20° from the normal to the ab plane": "over 50"}, "electron_density_of_states_mass_mₑ": 32, "effective_density_of_conduction_states_at_300_K_per_cm3": 4.5e+21, "distance_to_the_next_conduction_band_of_its_spin_eV": 0.0, "hole_mass_mₑ": "over 50", "hole_masses_by_direction_mₑ": {"at 2° from c": "over 50", "along b": "over 50", "at 2° from the normal to the bc plane": "over 50"}, "hole_density_of_states_mass_mₑ": 22, "effective_density_of_valence_states_at_300_K_per_cm3": 2.6e+21, "distance_to_the_next_valence_band_of_its_spin_eV": 0.04}, "ground_state": {"method": "r²SCAN", "program": "dft", "energy_above_hull_meV_per_atom": 31, "magnetic_order": "antiferromagnetic"}, "notes_on_the_results": {"notes": ["Electrons: 180 mₑ at 20° from a, 190 along b and 300 at 20° from the normal to the ab plane, with a harmonic mean of 210. Their density-of-states mass, with all bands and valleys, is 31.9 mₑ. At the edge's own wavevector, the next band of its spin lies 0.01 eV higher. Among the states within 0.1 eV of the edge, that vertical distance falls to zero.", "Holes: 310 mₑ at 2° from c, 1500 along b and 2100 at 2° from the normal to the bc plane, with a harmonic mean of 680. Their density-of-states mass, with all bands and valleys, is 22.1 mₑ. At the edge's own wavevector, the next band of its spin lies 0.05 eV lower. Among the states within 0.1 eV of the edge, that vertical distance falls to about 0.04 eV.", "HSE06 puts a band edge in another valley, so the masses may differ from these.", "The gap of these bands, 1.00 eV, is well under HSE06's, 2.62, so their edges may be other states than the real ones, or have other shapes.", "The conduction band may be cerium's 4f, which r²SCAN misplaces.", "The magnetic cell is twice as large as the crystal's primitive cell. That folds the bands, so the next band can be the same one, brought from another wavevector.", "The remaining notes are on the crystal's structure and ground state.", "Beside the open 4f shell of trivalent Ce, the gap in r²SCAN usually opens at the 4f levels, and one of this size was typically a third of HSE06's in our tests."], "on_the_method": {"known_error": "We have no test on magnets or on bands as narrow as its electrons' and holes', whose masses depend strongly on the functional, and whose real carriers often hop as small polarons."}}, "run_times": {"this_property": ["r²SCAN single point with band energies, 5 runs (28 atoms, 63 k-points, spin-polarised): from 1.8 min (bands at 115 k-points) to 5.4 min (bands at 320 k-points) on 16 vCPUs (Intel Xeon), summing to 17 min.", "BoltzTraP2, band interpolation and Boltzmann transport (28 atoms, 18 bands, 201 irreducible k-points): 10 s on 4 vCPUs (AMD EPYC).", "Together these used 4.6 vCPU-hours."]}}